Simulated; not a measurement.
{"material": "amorphous Sb₃₇Ge₂₃Te₄₀", "nominal_atomic_percent": {"Ge": 23.0, "Sb": 37.0, "Te": 40.0}, "how_its_cells_were_made": "A learned potential (a NEP) cooled 6 melts of about 99 atoms (starting temperature 1200 K) at 0.7 K/ps, under 0.3 GPa, and another, PET-MAD, annealed them. VASP, in r²SCAN+rVV10 without spin, then relaxed each glass's atoms and volume at 0 K. The melts were cooled under a load, which was chosen to bring six trial glasses near their measured densities. So fast a quench leaves more disorder than a real glass has, and the composition may really crystallise or unmix.", "cell": "Number 4 of 6. One cell's values scatter about the glass's.", "atoms_in_the_cell": {"Ge": 23, "Sb": 36, "Te": 39}, "structure": {"method": "A learned potential's quench, last relaxed in r²SCAN+rVV10 by our DFT code.", "cubic_cell_side_angstrom": 14.656, "positions_angstrom": {"Ge": [[4.54, 4.63, 10.57], [6.73, 12.85, 8.02], [12.14, 3.35, 14.34], [10.03, 9.07, 2.9], [7.75, 11.97, 12.7], [3.21, 0.86, 3.83], [13.86, 4.86, 6.55], [7.86, 14.5, 12.94], [2.57, 2.05, 5.92], [6.55, 9.37, 0.86], [2.93, 12.83, 12.0], [9.63, 10.28, 9.41], [3.37, 1.46, 9.23], [4.55, 5.36, 14.24], [1.34, 5.54, 9.96], [1.17, 0.03, 2.77], [12.06, 1.12, 3.1], [5.34, 12.73, 1.47], [10.06, 0.89, 12.13], [5.8, 7.39, 5.48], [12.88, 8.43, 5.07], [0.49, 11.47, 9.99], [10.52, 12.68, 9.64]], "Sb": [[2.2, 7.87, 6.24], [6.01, 8.27, 8.03], [12.41, 7.05, 7.34], [2.73, 5.52, 3.42], [7.18, 5.74, 2.28], [8.99, 4.47, 11.92], [13.48, 11.66, 2.88], [10.13, 5.27, 5.1], [2.53, 3.73, 1.05], [13.48, 3.34, 1.98], [1.49, 8.13, 12.03], [0.56, 7.81, 1.32], [8.25, 7.47, 4.36], [9.89, 14.5, 4.83], [13.71, 11.06, 7.75], [2.24, 9.61, 14.43], [5.37, 4.85, 4.48], [9.54, 12.1, 1.78], [0.89, 3.69, 4.66], [8.16, 6.43, 8.47], [12.98, 9.64, 0.82], [12.82, 5.01, 11.03], [1.16, 11.79, 5.89], [0.03, 11.47, 13.98], [3.51, 10.34, 6.99], [8.76, 8.97, 7.17], [4.71, 2.13, 2.01], [4.74, 2.8, 7.27], [9.89, 10.74, 13.82], [8.13, 7.23, 11.25], [10.47, 1.41, 7.28], [7.69, 1.68, 4.35], [0.61, 9.35, 4.36], [0.58, 1.52, 0.68], [6.05, 0.33, 6.38], [5.67, 1.49, 12.57]], "Te": [[8.46, 12.23, 6.07], [9.5, 3.93, 2.71], [14.49, 3.63, 8.77], [6.69, 3.18, 10.17], [12.28, 13.73, 1.2], [7.2, 10.75, 2.99], [1.57, 0.32, 7.68], [2.61, 3.0, 11.38], [12.2, 3.05, 5.55], [11.24, 10.46, 5.07], [1.65, 12.2, 2.06], [4.3, 9.29, 4.35], [11.96, 6.93, 3.1], [10.21, 1.67, 0.03], [0.64, 13.87, 10.95], [13.35, 2.5, 12.18], [7.25, 10.76, 10.42], [11.19, 5.67, 13.56], [8.3, 3.31, 6.6], [4.76, 14.21, 10.45], [14.02, 0.01, 4.63], [4.71, 7.5, 1.26], [3.54, 5.62, 8.35], [3.95, 0.11, 0.1], [6.83, 3.92, 14.29], [2.96, 10.63, 10.29], [10.69, 8.41, 11.0], [11.34, 13.09, 12.12], [5.49, 11.12, 13.78], [13.77, 9.95, 11.67], [8.66, 8.16, 0.04], [0.21, 7.87, 8.5], [10.61, 4.26, 9.44], [0.36, 6.11, 13.69], [12.49, 13.62, 8.15], [4.61, 6.81, 12.0], [8.52, 14.43, 9.33], [7.64, 14.21, 1.01], [4.57, 13.42, 4.59]]}}, "density": {"method": "The volume that VASP's r²SCAN+rVV10 gave after the learned potential's quench.", "known_error": "It was about 4% under the measured density in 32 chalcogenide glasses and films.", "g_per_cm3": 5.82}, "thermal_conductivity": {"method": "Calculated by the harmonic theory of Allen and Feldman, in r²SCAN+rVV10 without spin, by our plane-wave PAW DFT code. That relaxed the cell's atoms again at its volume, to 0.003 eV/Å, and found its force constants by perturbation theory, at 300 eV and Γ. They were interpolated to 4×4×4 wavevectors. The long-ranged forces of the Born charges are left out in this cell, where the filled and empty levels at that k-point, which may be a defect's, lie within 0.5 eV, and the levels there are smeared by 0.05 eV. A mode's diffusivity sums its couplings to the others by the heat flux, and we gave that sum's delta function a Gaussian's standard deviation of 0.31 meV, which is four spacings of the lower half of the modes. The modes have Bose–Einstein statistics, and the structure is frozen at every temperature. Anharmonicity, the long free paths of sound waves, any electrons' heat and a film's interfaces are left out.", "known_error": "It usually reads low, and it failed its check on changes. For about 35 chalcogenide glasses and films at room temperature, it gave a median of about 0.75 of the measured value, and 0.6 to 1.15 for eight in ten. Most bulk selenides read about 0.7, as did Ge₂Sb₂Te₅, the best-measured film, while one laboratory's films and two Te-rich glasses mostly read high. It followed the changes among bulk Ge–Ga–Se glasses, but among like tellurides it did worse than assuming none. Other temperatures are unchecked, and many such glasses soften or crystallise below 600 K.", "at_300_k_w_per_m_k": 0.159, "along_x_y_and_z_at_300_k_w_per_m_k": [0.152, 0.161, 0.165], "by_temperature_w_per_m_k": {"100 K": 0.15, "150 K": 0.156, "200 K": 0.158, "250 K": 0.159, "300 K": 0.159, "400 K": 0.16, "500 K": 0.16, "600 K": 0.16}}, "run_times": ["r²SCAN+rVV10 relaxation, perturbation theory and Allen–Feldman sums in our DFT code (98 atoms): 1,112 s on 16 vCPUs (AMD EPYC)."]}